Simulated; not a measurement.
{"formula": "LaPt2Al2", "space_group": "I4/mmm", "property": "Bader charges", "method": {"name": "r²SCAN, with Bader's analysis of the density", "program": "our DFT code", "known_error": "In our tests on over 100 crystals, our DFT code's and VASP's mean charges of an element differed by 0.01 e in the median, and by about 0.3 e at most, in perchlorates, where our DFT code's match a calculation with all the electrons."}, "notes": ["A Bader charge is not an oxidation state: in a salt it's usually smaller, and in an alloy it also counts how the atoms share the space.", "Our own script averages the atoms' charges, and gives any maximum of the density on a bond between two like atoms of a non-metal or metalloid to those atoms.", "Electrons between the atoms, as in an electride, count as an atom's unless the density has a maximum there.", "The values leave out spin–orbit coupling."], "values": {"mean_charges_e": {"La": 1.67, "Pt": -2.71, "Al": 1.87}, "mean_basin_volumes_Å3": {"La": 21.1, "Pt": 31.6, "Al": 7.1}}, "structure": {"cell": {"a": 4.192, "c": 11.205}, "sites": [["La", "2a", 0, 0, 0], ["Pt", "4e", 0, 0, 0.3766], ["Al", "4d", 0, 0.5, 0.25]], "relaxed_in": "r²SCAN", "starting_structure": "a calculated one from the Alexandria database"}, "ground_state": {"method": "r²SCAN", "program": "our DFT code", "energy_above_hull_meV_per_atom": 0, "magnetic_order": "none"}, "run_times": {"this_property": ["Our DFT code, r²SCAN single point with Bader charges (5 atoms, 864 k-points): 17 s on 4 vCPUs (AMD EPYC)."]}}